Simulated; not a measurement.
{"formula": "Hg3UCl6", "space_group": "C2/c", "property": "band gap", "method": {"name": "HSE06, without phonons or spin–orbit coupling", "program": "dft", "known_error": "In our tests HSE06 left no gap in two magnets that are measured to have one of about 1 eV or more."}, "notes": ["The calculation keeps the crystal's symmetry, so it could miss a gap that needs orbitals or charges to order, or atoms to pair.", "The remaining notes are on the crystal's structure and ground state.", "A partly filled 5f shell has several states in r²SCAN, and a calculation can end in one that is up to 0.1 eV per atom above the lowest, with another gap and another ranking of the magnetic orders. In our tests against measurement, r²SCAN bound uranium's fluorides and chlorides too strongly, by 0.06 to 0.24 eV per atom, and most at its highest valences.", "The ground state's moments on uranium are the spins alone, without the orbital moments that spin–orbit coupling brings. The real moments on uranium, and their order, may be quite different, or they may vanish.", "The ground state's band edges weren't searched for again with spin–orbit coupling, so its gap with that may be too wide. The ground state's two gaps alone don't show whether spin–orbit coupling has inverted the bands.", "r²SCAN+rVV10 can give a metal moments that are too large, or that the real one lacks, and can choose the wrong order."], "caution": "The crystal's structure or ground state is in some doubt; see the notes after the results.", "structure": {"cell": {"a": 10.867, "b": 8.866, "c": 12.911, "beta": 96.14}, "sites": [["Hg", "4e", 0, 0.1998, 0.25], ["Hg", "8f", 0.1646, 0.2266, 0.4186], ["U", "4c", 0.25, 0.25, 0], ["Cl", "8f", 0.0481, 0.1497, 0.9111], ["Cl", "8f", 0.1316, 0.4431, 0.0949], ["Cl", "8f", 0.2394, 0.0648, 0.1483]], "relaxed_in": "r²SCAN+rVV10", "starting_structure": "a calculated one from the Alexandria database"}, "values": {"band_gap_eV": 0.0}, "ground_state": {"method": "r²SCAN+rVV10", "program": "dft", "energy_above_hull_meV_per_atom": 40, "band_gap_eV": 0.0, "band_gap_with_spin_orbit_eV": 0.1, "magnetic_order": "antiferromagnetic"}, "notes_on_the_results": {"notes": ["The bands touch, cross or nearly do, so any gap is under 0.05 eV.", "The band edges aren't followed once the gap has closed, so how far the bands overlap or have crossed is unknown.", "The remaining notes are on the crystal's structure and ground state.", "The crystal's relaxation began in space group P2_1/c with 20 atoms in the primitive cell, and didn't keep that symmetry.", "Against the structure on which the magnetic orders were first compared, the lowest one's relaxation shifts atoms by up to 0.89 Å.", "r²SCAN puts the filled 5f levels of uranium too high and the empty ones too low, which can close a gap. Such salts are usually insulators, so the real crystal may well have a gap."]}, "run_times": {"this_property": ["HSE06 single point with band energies, 2 runs (40 atoms, 6 k-points, bands at 3 k-points, spin-polarised): 32 to 99 min each on 32 vCPUs (Intel Xeon).", "PBEsol+U single point, 3 runs (40 atoms, 2 k-points, spin-polarised): 24 to 54 s each on 4 vCPUs, summing to 2.1 min.", "PBEsol+U search for the lowest filling of the orbitals (40 atoms, 2 k-points, spin-polarised, light settings): 3.2 min on 4 vCPUs (AMD EPYC).", "Together these used 70 vCPU-hours."]}}